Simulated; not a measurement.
{"formula": "Fe2SnCl6", "space_group": "C2/m", "property": "band gap", "method": {"name": "HSE06, without phonons or spin–orbit coupling, but for the values that name the coupling", "program": "dft", "known_error": "In our tests on 44 magnetic insulators of 3d metals, HSE06 missed the measured gap, mostly an edge of absorption, by 0.7 eV on average, and was usually too wide."}, "notes": ["Whether the gap is direct is judged in the zone of the magnetic cell, which is twice as large as the crystal's primitive cell and folds its bands.", "Excitations within a partly filled d shell can absorb light far below this gap.", "That is with the moments along c, and is only an estimate, since a magnet's band edges may be other states in the two methods.", "The remaining notes are on the crystal's structure and ground state.", "r²SCAN+U can choose the wrong magnetic order, or give one to a crystal that really has none.", "With a U, an order of the d orbitals can distort a crystal far more than it really does."], "structure": {"cell": {"a": 6.483, "b": 11.008, "c": 6.165, "beta": 90.61}, "sites": [["Fe", "4g", 0, 0.3315, 0], ["Sn", "2c", 0, 0, 0.5], ["Cl", "4i", 0.3616, 0, 0.7701], ["Cl", "8j", 0.1811, 0.1808, 0.2285]], "relaxed_in": "r²SCAN+U (U = 2.5 eV on Fe)", "starting_structure": "a calculated one from the Open Quantum Materials Database"}, "values": {"band_gap_eV": 3.27, "gap_type": "indirect", "least_direct_gap_eV": 3.32, "band_gap_with_spin_orbit_eV": 3.26, "sizes_of_the_largest_moments_within_atomic_spheres_μB": {"Fe": 3.62}}, "ground_state": {"method": "r²SCAN+U", "program": "dft", "energy_above_hull_meV_per_atom": 27, "band_gap_eV": 2.65, "band_gap_with_spin_orbit_eV": 2.64, "magnetic_order": "antiferromagnetic"}, "notes_on_the_results": {"notes": ["The gap with spin–orbit coupling is HSE06's, less the 0.01 eV that the coupling takes from the gap in r²SCAN+U on this structure.", "The remaining notes are on the crystal's structure and ground state.", "The crystal's relaxation began in space group P-31m with 9 atoms in the primitive cell, and didn't keep that symmetry."]}, "run_times": {"this_property": ["HSE06 single point with band energies (18 atoms, 24 k-points, bands at 4 k-points, spin-polarised): 48 s on 16 vCPUs (Intel Xeon)."]}}